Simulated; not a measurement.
{"formula": "Bi4MnFe3O12", "space_group": "P1", "property": "magnetic ordering temperature, exchange couplings and magnons", "method": {"name": "r²SCAN linear response, with a classical Monte Carlo", "program": "The DFT code and UppASD 6.0.2"}, "notes": ["The spins are turned slightly, with all the electrons free to relax, and the energy is mapped on E = −Σ J e·e over pairs of unit vectors, so a positive J favours parallel spins.", "In a ferrimagnet the Curie–Weiss temperature describes only the susceptibility far above the transition, and says little about the transition itself.", "The response leaves out the U with which the crystal was relaxed.", "The Curie–Weiss temperature is much rougher than an ordering temperature, and can have the wrong sign where couplings compete.", "A coupling's neighbours are the number of such pairs that an atom of its first site has, on average.", "An element's sites are numbered as they come in the structure.", "The values leave out spin–orbit coupling.", "The remaining notes are on the crystal's structure and ground state.", "In our tests on oxides, the gap in r²SCAN with a U missed measured ones by 0.5 eV on average, and was about as often too wide as too narrow.", "r²SCAN+U can choose the wrong magnetic order, or give one to a crystal that really has none."], "structure": {"cell": {"a": 5.581, "b": 5.659, "c": 9.569, "alpha": 88.4, "beta": 73.52, "gamma": 60.9}, "sites": [["Bi", "1a", 0, 0, 0], ["Bi", "1a", -0.0013, 0.5124, 0.5019], ["Bi", "1a", 0.493, 0.2612, 0.7545], ["Bi", "1a", 0.5125, 0.7364, 0.2539], ["Mn", "1a", 0.8534, 0.0782, 0.3575], ["Fe", "1a", 0.3383, 0.323, 0.1134], ["Fe", "1a", 0.3346, 0.8403, 0.6125], ["Fe", "1a", 0.8312, 0.5876, 0.8629], ["O", "1a", 0.1218, 0.1301, 0.1957], ["O", "1a", 0.1501, -0.006, 0.4564], ["O", "1a", 0.1334, 0.6456, 0.7004], ["O", "1a", 0.1419, 0.1674, 0.7569], ["O", "1a", 0.144, 0.4839, 0.9661], ["O", "1a", 0.1613, 0.6285, 0.2645], ["O", "1a", 0.635, 0.4996, 0.4475], ["O", "1a", 0.6292, 0.6253, 0.7205], ["O", "1a", 0.6328, 0.9674, 0.9528], ["O", "1a", 0.6514, 0.0895, 0.2212], ["O", "1a", 0.6609, 0.9516, 0.5115], ["O", "1a", 0.6519, 0.4238, 0.0093]], "relaxed_in": "r²SCAN+U (U = 1.7 eV on Mn and 2.5 eV on Fe)", "starting_structure": "a calculated one from the Materials Project"}, "values": {"curie_temperature_K": 411, "mean_field_temperature_K": 683, "curie_weiss_temperature_K": -650, "model_keeps_the_order": true, "magnon_bandwidth_meV": 102, "mean_spins_with_what_they_induce_μB": {"Mn": 3.8, "Fe1": 4.76, "Fe2": 4.76, "Fe3": 4.72}, "chief_couplings": [{"pair": "Mn–Fe1", "distance_Å": 3.82, "neighbours": 1, "spins": "opposed", "J_meV": -1.9}, {"pair": "Mn–Fe1", "distance_Å": 3.92, "neighbours": 1, "spins": "opposed", "J_meV": -7.0}, {"pair": "Mn–Fe1", "distance_Å": 4.09, "neighbours": 1, "spins": "opposed", "J_meV": -36.3}, {"pair": "Mn–Fe2", "distance_Å": 3.87, "neighbours": 1, "spins": "opposed", "J_meV": -5.6}, {"pair": "Mn–Fe2", "distance_Å": 4.17, "neighbours": 1, "spins": "opposed", "J_meV": -29.6}, {"pair": "Fe2–Fe3", "distance_Å": 3.9, "neighbours": 1, "spins": "opposed", "J_meV": -46.2}, {"pair": "Fe2–Fe3", "distance_Å": 3.95, "neighbours": 1, "spins": "opposed", "J_meV": -43.9}, {"pair": "Fe2–Fe3", "distance_Å": 4.09, "neighbours": 1, "spins": "opposed", "J_meV": -30.9}, {"pair": "Fe1–Fe3", "distance_Å": 3.95, "neighbours": 2, "spins": "opposed", "J_meV": -40.5}, {"pair": "Fe1–Fe3", "distance_Å": 4.04, "neighbours": 1, "spins": "opposed", "J_meV": -35.5}]}, "ground_state": {"method": "r²SCAN+U", "program": "dft", "energy_above_hull_meV_per_atom": 17, "magnetic_order": "ferrimagnetic"}, "notes_on_the_results": {"notes": ["In this calculation it is an insulator. The moments on O1 (0.11 μB), O2 (0.10 μB) and O6 (0.13 μB) count as induced, and not as spins. Induced moments are by Hirshfeld's partitioning.", "All of one atom's couplings add up to: Mn +84.2, Fe1 +159, Fe2 +153, Fe3 +239 meV. In such a sum each counts as positive where it favours this order. The model fades them out between 7 and 14 Å, and each sum is of the faded ones, though the chief couplings are given whole. In the model, parallel spins lie 160 meV per spin above this order, with the structure held.", "In the model this order is stable against every small turn, so no spiral, canting or other order lies lower.", "The magnons are from linear spin-wave theory without anisotropy, and the long waves' energy doesn't go as the square of their wavevector, so no stiffness is given for them.", "The response is on a k-mesh of 108 points, with a smearing of 0.05 eV.", "With the same couplings, quantum spins that all had one S would have mean-field and Curie–Weiss temperatures (S + 1)/S times as large as these classical ones. But the model's moments differ in size, and if the real spins do too, no such factor holds.", "For Cr, Mn, Fe and Ni, r²SCAN's couplings are usually too strong (judging by Alaei et al., arXiv:2504.15764). Classical spins order too low, which partly hides that in the temperature."]}, "run_times": {"this_property": ["r²SCAN single point (20 atoms, 75 k-points, spin-polarised, light settings): 37 s on 16 vCPUs (AMD EPYC).", "r²SCAN single point with exchange couplings (20 atoms, 108 k-points, spin-polarised): 6.5 min on 16 vCPUs (Intel Xeon).", "UppASD, classical Heisenberg Monte Carlo temperature scan with the model's ground state and spin waves (4 spins and 358 couplings per cell, supercells of some thousands of spins): 2.7 min on 2 vCPUs (AMD EPYC).", "Together these used 2.0 vCPU-hours."]}}